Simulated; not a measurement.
{"formula": "Au4In3Ga", "space_group": "P2/c", "property": "orbital make-up of the electronic states", "method": {"name": "r²SCAN, with Löwdin's projections of the states", "program": "our DFT code", "known_error": "In our tests on 61 crystals, our DFT code and VASP agreed within 0.05 eV on a centre and 1 point on a share nine times in ten, but another choice of orbitals often changes a share by 10 to 60% of itself, and typically moves a centre by 0.1 eV, or by 0.3 for an early metal's d and 0.7 for a metal's p."}, "notes": ["Our DFT code projects the states on free atoms' orbitals, made orthogonal by Löwdin's method, and our own script averages over energy, so counts and shares are approximate.", "A shell's centre is the mean energy of the middle 80% of its filled states, over all its element's atoms, and its marks are the means around their 10% and 90% points. Its count includes its share of the bonds, so a formally empty shell has one too.", "Energies are from the Fermi level, and states are counted down to −12 eV, or −17 for In 5s, In 5p, Ga 4s and Ga 4p. A shell may have gaps between its marks, so its centre is a mean and needn't be a level. Weight in a distant band can pull a mark far out, and the centre too.", "Densities of states are of both spins, and are converged to about 5%, except beside narrow peaks and in dips. Those at the Fermi level are averaged over about 0.1 eV, so beside a steep edge they take in its tail.", "The rest of the states lies in shells that aren't named, such as most elements' outer s, or in no orbital, as between the atoms. Most metals' empty p shells aren't projected on, so their neighbours' counts and shares take in part of that weight.", "These states are calculated without spin–orbit coupling, which would split Au 5d and In 5p."], "caution": "The crystal's structure or ground state is in some doubt; see the notes after the results.", "structure": {"cell": {"a": 6.717, "b": 8.451, "c": 6.443, "beta": 113.68}, "sites": [["Au", "4g", 0.2963, 0.1578, 0.0657], ["Au", "4g", 0.2235, 0.3594, 0.4352], ["In", "2e", 0, 0.0559, 0.25], ["In", "2e", 0, 0.6434, 0.25], ["In", "2f", 0.5, 0.8578, 0.25], ["Ga", "2f", 0.5, 0.4531, 0.25]], "relaxed_in": "r²SCAN", "starting_structure": "a calculated one from the Alexandria database"}, "values": {"filled_shells": {"Au 5d": {"electrons_per_atom": 9.6, "centre_eV": -4.88, "lower_mark_eV": -6.1, "upper_mark_eV": -3.6}, "In 5s": {"electrons_per_atom": 1.4, "centre_eV": -5.15, "lower_mark_eV": -8.4, "upper_mark_eV": -0.9}, "In 5p": {"electrons_per_atom": 1.9, "centre_eV": -3.88, "lower_mark_eV": -7.8, "upper_mark_eV": -0.6}, "Ga 4s": {"electrons_per_atom": 1.4, "centre_eV": -5.9, "lower_mark_eV": -9.1, "upper_mark_eV": -1.0}, "Ga 4p": {"electrons_per_atom": 2.0, "centre_eV": -4.02, "lower_mark_eV": -7.7, "upper_mark_eV": -0.7}}, "states_at_the_fermi_level_per_eV_per_atom": 0.31, "mean_states_per_eV_per_atom_in_ranges_from_the_fermi_level": {"−1.5 to 0 eV": 0.33, "−0.3 to 0 eV": 0.32, "0 to 0.3 eV": 0.33, "0 to 1.5 eV": 0.36}, "shares_at_the_fermi_level_percent": {"In 5p": 40, "In 5s": 15, "Ga 4p": 13, "Au 5d": 11, "Ga 4s": 5, "the rest": 16}, "states_at_the_fermi_level_per_eV_per_atom_of_its_element": {"Au 5d": 0.069, "In 5s": 0.12, "In 5p": 0.34, "Ga 4s": 0.12, "Ga 4p": 0.32}}, "ground_state": {"method": "r²SCAN", "program": "our DFT code", "energy_above_hull_meV_per_atom": 49, "magnetic_order": "none"}, "notes_on_the_results": {"notes": ["Within 1.5 eV of the Fermi level the density of states, per eV and atom and averaged over about 0.1 eV, is highest (0.41) at +1.45 eV. Within 1.5 eV of the Fermi level it is lowest (0.30) at −1.25 eV.", "The remaining notes are on the crystal's structure and ground state.", "The crystal's relaxation moved far from the starting structure."]}, "run_times": {"this_property": ["Our DFT code, r²SCAN single point with density of states (16 atoms, 180 k-points, 968-point k-mesh for the density of states): 3.0 min on 16 vCPUs (Intel Xeon)."]}}